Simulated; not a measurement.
{"property": "binding energies and charge levels of a defect pair", "host": "wurtzite ZnO", "formula": "ZnO", "space_group": "P6_3mc", "defect": "Sn on a site of Zn next to a vacancy of O", "symbol": "Sn_Zn–v_O", "method": "The defects' values and the gaps are calculated by DFT, and not measured. The main ones are the hybrid HSE06's, with PBE0's and r²SCAN's beside them where those were obtained. The program is the DFT code, a plane-wave PAW code, at 420 eV, with one mean-value k-point in each supercell. In every functional the cell is held at r²SCAN's lattice, and the host's sites and the distances between them are r²SCAN's. At each charge r²SCAN relaxed many starts in the small cell (sites, bonds made or broken, spins and random moves), and the best of those in the main cell. HSE06 then relaxed the best few at the charges that might be stable, with further starts where a carrier might settle on one atom. PBE0, whose gap is wider, relaxed HSE06's lowest states again. Charged cells have Kumagai and Oba's correction (Phys. Rev. B 89, 195205), by our own code, with the static permittivity. Band edges are the perfect crystal's in the same functional, a hybrid's from a coarse mesh plus r²SCAN's change to a fine one, and they aren't shifted to the measured gap. As a check of the size, r²SCAN's lowest structures were relaxed again in the large cell. There is no spin–orbit coupling, dispersion term or vibrational energy. Each run's spin is collinear and fixed. Open shells with no net spin were tried only on dangling bonds in a covalent crystal, or where some moments had turned over by themselves. Holes on separate anions were mostly tried only with parallel spins, so their net spin is undecided.", "known_error": "Against 60 measured levels of pairs, most of them in Si and none a deep one in an oxide, this method's HSE06 missed by 0.09 eV on average and by at most 0.42, so close levels or spins may be in the wrong order, and 14 of the 60 came out metastable or at or beyond a band's edge. Against 18 measured binding energies HSE06 missed by 0.21 eV on average and by at most 0.74, nearly always binding too strongly. Other functionals' values weren't checked against measurements. Levels in wide-gap oxides and nitrides are probably less sure, since they move with the share of exact exchange. The large cell moved about 95% of r²SCAN's levels and bindings by 0.09 eV or less, though it tends to move a layered host's further. Searching 61 defects again, with three times the random moves, found a lower state in HSE06 for 5 of them, by 0.2 to 0.5 eV, and at 7 of 183 stable charges.", "definitions": "The two parts are nearest neighbours of their kinds of site, and an interstitial lies beside its partner or on an atom beside it. A binding energy is the separate parts' energy less the pair's, so it's positive where they attract. At a fixed charge the parts share it in the cheapest way that their counted states allow, which may leave a hole (h⁺) or an electron (e⁻) to the crystal. At a given Fermi level each has its own stable charge, and electrons come and go at that level. A neutral defect is the lowest of its neutral state and its charged ones with their carriers given to the crystal, at the band's edge or self-trapped. Each charge has the lowest sites, shape and spin that were found for it, so a level may join states on unlike sites. Levels are thermodynamic. Stable charges, structures and unlabelled values are HSE06's. A level at or just beyond an edge is of a localised state, and may lie inside the real gap, above all where HSE06's is too narrow. Another functional's values are for the same charges, from its own valence band, and may lie outside its own gap. They're left out where no such state was obtained in it, or its lowest isn't counted. A state isn't counted if a carrier has over 30% of its weight spread on the far half of the atoms, so shallow, hydrogen-like levels are missing, and such a donor or acceptor shows as charged across the gap. Nor is one in which the host breaks down at an extreme charge, by joining its anions with more holes than the parts bring or by further atoms leaving their sites, though most that have a milder charge's shape do count, as do most pairs with v_O at +2. Such states weren't searched in full. A state's energy is its cell's less the perfect cell's, with its electrons exchanged at the valence band's top and no reservoir for its atoms. Its nearest atoms are in Å from its middle. An atom's moment is the spin in its share of the cell, which can be a neighbour's dangling bond's. A small v is a vacancy.", "notes_with_values_in_HSE06_unless_they_name_another_method": ["Some of these results are doubtful; see the notes after them."], "band_gap_eV": {"HSE06": 2.53, "PBE0": 3.21, "r2SCAN": 1.24}, "binding_energies": {"at_fixed_charge": [{"reaction": "Sn_Zn(+2) + v_O(+2) → Sn_Zn–v_O(+4)", "binding_eV": {"HSE06": -2.12, "PBE0": -2.12, "r2SCAN": -2.06, "r2SCAN_in_the_large_cell": -2.16}}, {"reaction": "Sn_Zn(+2) + v_O(0) → Sn_Zn–v_O(+2)", "binding_eV": {"HSE06": 1.09, "PBE0": 1.09, "r2SCAN": 1.0, "r2SCAN_in_the_large_cell": 0.99}}], "by_fermi_level_in_HSE06": [{"fermi_level": "the valence band's top", "reaction": "Sn_Zn(+2) + v_O(+2) → Sn_Zn–v_O(+4)", "binding_eV": {"HSE06": -2.12}}, {"fermi_level": "mid-gap", "reaction": "Sn_Zn(+2) + v_O(+2) + 2 e⁻ → Sn_Zn–v_O(+2)", "binding_eV": {"HSE06": 0.36}}, {"fermi_level": "the conduction band's bottom", "reaction": "Sn_Zn(+1) + v_O(0) → Sn_Zn–v_O(+2) + e⁻", "binding_eV": {"HSE06": 0.87}}], "between_neutral_defects_in_HSE06": {"binding_eV": {"HSE06": 0.87}, "with_their_carriers_in_the_crystal": ["Sn_Zn–v_O(+2)", "Sn_Zn(+1)"]}, "further_apart_in_r2SCAN": {"charge": 4, "about": "Some pairings beyond nearest neighbours, on the nearest pair's kinds of site, each relaxed once at its spin, with no search. A negative energy means that it's bound more strongly.", "pairings": [{"sites_apart_Å": 3.23, "energy_above_the_nearest_pair_eV": {"r2SCAN": -0.38}}, {"sites_apart_Å": 3.79, "energy_above_the_nearest_pair_eV": {"r2SCAN": -0.73}}, {"sites_apart_Å": 3.79, "energy_above_the_nearest_pair_eV": {"r2SCAN": -0.67}}, {"sites_apart_Å": 4.57, "energy_above_the_nearest_pair_eV": {"r2SCAN": -0.72}}, {"sites_apart_Å": 4.57, "energy_above_the_nearest_pair_eV": {"r2SCAN": -0.71}}]}}, "stable_charges_in_HSE06": [4, 2], "charge_transition_levels": [{"transition": "(+4/+2)", "above_valence_band_eV": {"HSE06": 0.02, "PBE0": 0.39, "r2SCAN": -0.86, "r2SCAN_in_the_large_cell": -0.91}, "below_conduction_band_in_HSE06_eV": 2.51}], "levels_of_metastable_charges_between": [{"transition": "(+4/+3)", "above_valence_band_eV": {"HSE06": 0.35, "r2SCAN": -0.66}, "below_conduction_band_in_HSE06_eV": 2.18}], "parts_alone": {"Sn_Zn": {"stable_charges_in_HSE06": [2, 1], "charge_transition_levels": [{"transition": "(+2/+1)", "above_valence_band_eV": {"HSE06": 2.31, "PBE0": 2.7, "r2SCAN": 1.24, "r2SCAN_in_the_large_cell": 1.18}, "below_conduction_band_in_HSE06_eV": 0.22}], "levels_at_or_just_beyond_an_edge_in_HSE06": [{"transition": "(+1/0)", "above_valence_band_eV": {"HSE06": 2.59, "PBE0": 2.96, "r2SCAN": 1.53, "r2SCAN_in_the_large_cell": 1.42}, "below_conduction_band_in_HSE06_eV": -0.06, "below_conduction_band_in_PBE0_eV": 0.25}]}, "v_O": {"stable_charges_in_HSE06": [2, 0], "charge_transition_levels": [{"transition": "(+2/0)", "above_valence_band_eV": {"HSE06": 1.63, "PBE0": 2.0, "r2SCAN": 0.67, "r2SCAN_in_the_large_cell": 0.66}, "below_conduction_band_in_HSE06_eV": 0.9}], "levels_of_metastable_charges_between": [{"transition": "(+2/+1)", "above_valence_band_eV": {"HSE06": 1.9, "PBE0": 2.27, "r2SCAN": 0.96, "r2SCAN_in_the_large_cell": 0.95}, "below_conduction_band_in_HSE06_eV": 0.63}, {"transition": "(+1/0)", "above_valence_band_eV": {"HSE06": 1.36, "PBE0": 1.73, "r2SCAN": 0.39, "r2SCAN_in_the_large_cell": 0.38}, "below_conduction_band_in_HSE06_eV": 1.17}]}}, "states": [{"method": "HSE06", "charge": 4, "stable_for_fermi_levels_eV": [0.0, 0.02], "net_spin_μB": 0, "structure": "One Sn lies 0.77 Å from a 4-fold site of Zn, with 4 O at 1.93 to 2.02 Å. A 4-fold site of O is empty, 2.75 Å from the Sn. Of the host's other atoms, these have drawn apart: O–Zn from 1.98 to 2.72 Å.", "energy_eV": {"HSE06": -2144.59}, "of_which_Kumagai_Oba_correction_eV": 2.841, "nearest_atoms": ["Sn 0.00 0.00 -1.38", "O 0.00 1.93 -1.20", "O 1.67 -0.97 -1.20", "O -1.67 -0.96 -1.21", "O 0.00 0.00 -3.40", "Zn 1.99 -1.17 2.16", "Zn -1.99 -1.17 2.16", "Zn 0.00 2.33 2.18"], "next_state_found": {"method": "HSE06", "higher_by_eV": {"HSE06": 0.39}, "net_spin_μB": 0, "structure": "One O lies between the sites, with 3 Zn at 1.95 to 2.16 Å and 1 Sn at 2.03 Å. One Sn lies 0.37 Å from a 4-fold site of Zn, with 4 O at 1.95 to 2.03 Å. A 4-fold site of O is empty, 1.05 Å from the O and 3.02 Å from the Sn. A 4-fold site of O is empty, 2.30 Å from the O and 2.20 Å from the Sn. The two empty sites are 3.21 Å apart. Those two atoms are 2.03 Å apart."}}, {"method": "HSE06", "charge": 3, "stable_for_fermi_levels_eV": null, "net_spin_μB": 1, "structure": "One Sn lies 0.30 Å from a 4-fold site of Zn, with 4 O at 2.00 to 2.21 Å. A 4-fold site of O is empty, 1.77 Å from the Sn. Of the host's other atoms, these have drawn apart: Zn–O from 1.98 to 3.21 Å. Its largest moments, in μB, are 0.39 on Sn, 0.13 on O and 0.13 on O.", "energy_eV": {"HSE06": -2144.243}, "of_which_Kumagai_Oba_correction_eV": 1.686}, {"method": "HSE06", "charge": 2, "stable_for_fermi_levels_eV": [0.02, 2.53], "net_spin_μB": 0, "structure": "One Sn lies 0.40 Å from a 4-fold site of Zn, with 3 O at 2.04 to 2.06 Å. A 4-fold site of O is empty, 1.57 Å from the Sn.", "energy_eV": {"HSE06": -2144.542}, "of_which_Kumagai_Oba_correction_eV": 0.838, "nearest_atoms": ["Sn 0.00 -0.75 0.24", "O -1.55 -1.99 -0.23", "O 1.55 -1.99 -0.23", "O 0.00 -1.10 2.27", "Zn -1.82 1.80 0.47", "Zn 1.82 1.80 0.47", "Zn 0.00 0.76 -2.61"], "next_state_found": {"method": "HSE06", "higher_by_eV": {"HSE06": 0.13}, "net_spin_μB": 0, "structure": "One Sn lies 0.39 Å from a 4-fold site of Zn, with 3 O at 2.04 Å. A 4-fold site of O is empty, 1.59 Å from the Sn."}}], "search": {"charges_tried": [0, 1, 2, 3, 4], "r2SCAN_relaxations_in_the_small_cell": 260, "r2SCAN_relaxations_in_the_main_cell": 24, "HSE06_relaxations": 10}, "host_crystal": {"lattice": "relaxed in r²SCAN", "primitive_cell_Å": ["3.2351 0.0000 0.0000", "-1.6176 2.8017 0.0000", "0.0000 0.0000 5.2112"], "atoms_Å": ["Zn 0.0000 1.8678 5.2096", "Zn 1.6176 0.9339 2.6040", "O 0.0000 1.8678 1.9767", "O 1.6176 0.9339 4.5823"], "static_permittivity_in_r2SCAN_xx_yy_zz": [8.8, 8.8, 9.7], "supercells": {"small": {"atoms": 72, "nearest_image_Å": 10}, "main": {"atoms": 140, "nearest_image_Å": 12.4, "matrix": [[2, 4, -1], [1, -3, -1], [-4, -3, -1]], "k_point": [0.23, -0.23, 0.25]}, "large": {"atoms": 280, "nearest_image_Å": 16}}}, "notes_on_the_results": {"notes_with_values_in_HSE06_unless_they_name_another_method": ["Sn_Zn–v_O(+4) has a charge correction of 2.8 eV, so its energy is less sure.", "Sn_Zn–v_O(+4) fits a point charge poorly, so its correction may be off by 0.2 eV, by a rough estimate."]}, "run_times": ["search of many r²SCAN relaxations, four at a time, in the small cell, 10 runs (71 to 72 atoms): 297 to 1,302 s each on 16 vCPUs (AMD EPYC).", "r²SCAN relaxation, in the main cell, 30 runs: 40 to 307 s each on 8 vCPUs (AMD EPYC, Intel Xeon).", "HSE06 band edges, in the primitive cell (4 atoms): 8 s on 32 vCPUs (AMD EPYC).", "r²SCAN band edges, in the primitive cell, 2 runs (4 atoms): 5 to 10 s each on 32 vCPUs (AMD EPYC).", "HSE06 relaxation, in the main cell, 11 runs: 5 to 12 s each on one H100.", "r²SCAN relaxation, in the large cell: 57 s on 32 vCPUs (AMD EPYC).", "r²SCAN relaxation, in the large cell, 2 runs: 5 to 6 s each on one H100.", "PBE0 relaxation, in the main cell, 3 runs: 5 to 6 s each on one H100.", "PBE0 band edges, in the primitive cell (4 atoms): 7 s on 32 vCPUs (AMD EPYC)."]}